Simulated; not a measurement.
{"property": "migration barrier of a dopant or an impurity", "host": "ZnS", "host_structure": "zinc-blende", "guest": "Sb", "defect": "interstitial Sb", "charge": -1, "unpaired_electrons": 0, "choice_of_charge": "A rough first look in r²SCAN tried the charges +3, +1, 0 and −1. This one was taken as the lowest of those over part of the gap. It needn't be the stable one at a given Fermi level.", "definition": "The highest point of the lowest path that was found on which the guest can travel without end in at least one direction, counted from the defect's lowest form (a form is a relaxed local minimum), at a fixed charge and spin. As for diffusion in equilibrium, the path needn't pass through that form, though a guest that starts there has to get out of it first. The guest may take a host atom's site while that atom stays beside it (within 3.3 Å for the lowest form, unless the path has a lower one, and about 4.7 Å on the way, or 0.3 Å more in the larger cell). It leaves out the energy to form the defect, and any trapping at others.", "method": "Plane-wave PAW DFT in our DFT code, on the host's r²SCAN lattice, with the supercell fixed and all atoms free. Forms were relaxed from many starts and joined by climbing-image elastic bands, in r²SCAN at 420 eV, in 64 sites with 2×2×2 k-points. The search then went on from its low forms and hops in 216 sites with one mean-value k-point. In all it took 139 relaxations and 95 bands in r²SCAN. r²SCAN's barrier is from single points on the deciding structures, at 520 eV with 2×2×2 k-points. HSE06's adds to each of those the change from r²SCAN to HSE06 in the 64-site cell, where both relaxed the forms and the bands. HSE06 had no search of its own. The barrier has no spin polarisation. Single points at 420 eV, with the searches' k-points, then tested the lowest form and the highest saddle against r²SCAN's triplet and, if that lay under 2.5 eV above, against a start with opposite spins. Warnings about magnetism can come from those. A charged cell has a uniform background, and no correction, which would nearly cancel in a barrier. There is no zero-point, thermal, spin–orbit or added dispersion term.", "known_errors": "Against measured barriers of interstitials, r²SCAN missed 13 in covalent semiconductors, mostly silicon, by 0.11 eV on average (at worst 0.75 too low); 5 of H, Li and He in TiO₂, SnO₂ and In₂O₃ by 0.42 eV on average (at worst 1.15 too low); and 10 loosely measured ones, most in nitrides, by 0.43 eV on average (at worst 1.15 too low). HSE06 did about as well. None was of a halogen or in HfO₂, ZrO₂ or Al₂O₃, and a measured barrier can include trapping or be along a harder direction. The search can miss a lower form or path. A second one, with other random starts and twice the effort, moved 3 of 97 barriers by over 0.1 eV. VASP, on the same structures, came within 0.02 eV of 18 r²SCAN barriers of closed-shell defects in hosts with a gap, on average, and 0.11 at worst.", "doubts": ["Some of these results are doubtful; see the notes after them."], "migration_barrier_eV": {"r2SCAN": 0.47, "HSE06": 0.44}, "r2SCAN_barrier_is_for_travel": "in all three dimensions", "directions": {"about": "These are r²SCAN's as relaxed, and those by extent count from form A. Directions and planes are in the conventional cell, and stand for their equivalents, which together may span more dimensions than one path does. All but the lowest had a lighter search, and so are upper bounds.", "r2SCAN_barriers_by_extent_of_travel_eV": {"in all three dimensions": 0.44}}, "path": {"about": "Structures and energies here are r²SCAN's as relaxed, before the final single points, and energies count from form A. A letter stands for all of a form's copies by symmetry, and a hop may be taken either way. Up to five of the lowest forms are listed, with those on the path. Other atoms than those named may lie well off their sites.", "forms": {"A": {"r2SCAN_energy_eV": 0.0, "is": "Sb 0.6 Å from a site of S, with a displaced S atom 2.4 Å from it. Nearest to the guest are 1 S at 2.38 Å and 3 Zn at 2.49 to 2.56 Å."}, "B": {"r2SCAN_energy_eV": 0.07, "is": "Sb 0.3 Å from a site of S, with a displaced S atom 2.5 Å from it. Nearest to the guest are 1 S at 2.46 Å, 3 Zn at 2.51 Å and 1 Zn at 2.96 Å."}, "C": {"r2SCAN_energy_eV": 0.09, "is": "Sb 0.8 Å from a site of S, with a displaced S atom 2.4 Å from it. Nearest to the guest are 1 S at 2.36 Å and 3 Zn at 2.47 to 2.52 Å."}, "D": {"r2SCAN_energy_eV": 0.37, "is": "Sb between the sites. Nearest to the guest are 1 Zn at 2.46 Å, 2 S at 2.62 Å and 1 Zn at 2.69 Å."}, "E": {"r2SCAN_energy_eV": 0.47, "is": "Sb between the sites. Nearest to the guest are 1 Zn at 2.42 Å, 2 S at 2.65 to 2.66 Å and 4 Zn at 2.89 to 2.94 Å."}}, "hops": [{"hop": 1, "between": ["C", "A"], "largest_moves": "Sb by 2.7 Å, S by 1.9 Å and S by 1.6 Å", "r2SCAN_energies_along_it_eV": [0.09, 0.25, 0.38, 0.44, 0.37, 0.22, 0.09, -0.02], "is_the_highest": true}, {"hop": 2, "between": ["C", "A"], "largest_moves": "S by 1.1 Å", "r2SCAN_energies_along_it_eV": [0.09, 0.09, 0.09, 0.01, -0.02]}, {"hop": 3, "between": ["A", "A"], "largest_moves": "Sb by 1.2 Å", "r2SCAN_energies_along_it_eV": [0.0, 0.14, 0.36, 0.13, -0.02]}], "a_sequence_of_hops_that_repeats": [1, 2, 3], "at_the_highest_saddle": "Nearest to the guest are 1 Zn at 2.42 Å, 2 S at 2.66 Å and 4 Zn at 2.91 to 2.92 Å."}, "r2SCAN_as_relaxed_by_sites_in_the_supercell_eV": {"64": 0.52, "216": 0.44, "64, for the larger cell's form and saddle": 0.52}, "structures": {"about": "The cells are the host's r²SCAN ones. The atoms are those within 4.5 Å of the guest, in Å from it, as r²SCAN relaxed them. The saddle needn't lie beside the lowest form.", "space_group": "F-43m (216)", "conventional_cell_ang": [[5.389, 0.0, 0.0], [0.0, 5.389, 0.0], [0.0, 0.0, 5.389]], "supercell_ang": [[0.0, -16.167, 0.0], [-16.167, 0.0, 0.0], [0.0, 0.0, -16.167]], "lowest_form": ["Sb 0.00 0.00 0.00", "S 0.62 -0.61 2.22", "Zn 1.94 1.08 -1.13", "Zn -1.07 -1.94 -1.14", "Zn -1.32 1.33 1.74", "S -2.36 -0.40 -2.48", "S 0.41 2.37 -2.48", "S -2.55 2.56 0.22", "Zn 2.17 -2.16 2.06", "S -2.48 -0.30 3.02", "S 0.31 2.49 3.02", "Zn -3.65 0.97 -1.09", "Zn -0.96 3.66 -1.09", "S -2.33 -3.19 0.35", "S 3.20 2.33 0.35", "Zn -0.94 0.95 -3.76", "S 0.41 -3.16 -2.45", "S 3.17 -0.40 -2.45", "Zn -3.65 -1.73 1.63", "Zn 1.73 3.66 1.63", "Zn -0.80 -1.68 4.04", "Zn 1.69 0.81 4.04", "Zn 1.75 -1.74 -3.74", "S 3.17 -3.16 0.28"], "highest_saddle": ["Sb 0.00 0.00 0.00", "Zn -2.42 0.00 0.00", "S 0.12 1.88 1.88", "S 0.12 -1.88 -1.88", "Zn 1.21 2.65 -0.05", "Zn 1.21 -2.65 0.05", "Zn 1.21 -0.05 2.65", "Zn 1.21 0.05 -2.65", "S 2.72 -1.41 1.41", "S 2.72 1.41 -1.41", "S -3.25 -1.48 1.48", "S -3.25 1.48 -1.49", "Zn 3.93 0.00 0.00", "Zn -1.54 -2.63 2.63", "Zn -1.55 2.63 -2.63", "S -0.20 -4.02 1.33", "S -0.20 -1.34 4.02", "S -0.20 4.02 -1.34", "S -0.20 1.34 -4.02", "Zn -1.65 2.84 2.84", "Zn -1.65 -2.84 -2.85"]}, "notes_on_the_results": {"doubts": ["In r²SCAN a form with the displaced host atom further from the guest, or the host further rearranged, lies up to 0.2 eV below the lowest compact form. It isn't the zero here, so the barrier may be too low by that much, or the defect may break up before it travels."]}, "warnings_in_any_run_including_those_set_aside": {"cutoff_below_recommended": "The cutoff of 420 eV is below the recommended 500 eV.", "barrier_in_doubt": "The path is highest at an end point, so it has no barrier, to the accuracy of force_tolerance.", "neb_end_point": "The first end point has a residual force of 0.34 eV/Å, so the barrier from this end point is underestimated.", "lost_moment": "An atom or the cell lost its initial magnetic moment."}, "run_times": ["a first look at one charge, with several r²SCAN relaxations side by side, in our DFT code (65 atoms): 894 s on 16 vCPUs (AMD EPYC).", "a stretch of the search, which is many r²SCAN relaxations and elastic bands, in our DFT code, 7 runs (65 to 217 atoms): 589 to 6,829 s each on 16 vCPUs (AMD EPYC).", "r²SCAN single point, in our DFT code, 2 runs (65 atoms): 42 to 49 s each on 16 vCPUs (AMD EPYC).", "r²SCAN single point, at the higher cutoff and on the finer mesh, in our DFT code, 6 runs (217 atoms): 299 to 407 s each on 16 vCPUs (AMD EPYC).", "relaxations in r²SCAN and then in HSE06, in our DFT code, 3 runs (65 atoms): 186 to 587 s each on 16 vCPUs (AMD EPYC, Intel Xeon).", "elastic bands in r²SCAN and then in HSE06, with their ends' relaxations, in our DFT code, 3 runs (65 atoms): 767 to 1,064 s each on 16 vCPUs (AMD EPYC).", "HSE06 single point, in our DFT code (65 atoms): 146 s on 16 vCPUs (AMD EPYC).", "r²SCAN single points that test a closed shell against spin-polarised states, in our DFT code (217 atoms): 707 s on 16 vCPUs (AMD EPYC).", "r²SCAN and HSE06 single points that test a closed shell against spin-polarised states, in our DFT code, 2 runs (65 atoms): 847 to 932 s each on 16 vCPUs (AMD EPYC)."]}